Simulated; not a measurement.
{"formula": "BiSb3Se6", "space_group": "P2_1/m", "property": "point defect", "of": {"defect": "interstitial Se"}, "method": {"name": "r²SCAN+rVV10 supercell at one k-point, searched from several starting structures in PBEsol, corrected for its size, and set against HSE06's band edges", "program": "VASP 6.6.1, with our DFT code for the band edges and the permittivity, and pydefect 0.10.1 for the correction"}, "notes": ["Charges from +2 to −2 were calculated, in a supercell of 60 atoms whose images lie 11.9 Å apart. There, at one mean-value k-point, away from Γ, VASP relaxed 16 defect structures with PBEsol, and then, with r²SCAN+rVV10, the best at each charge that the defect held. A relaxation stops, often at its first step in the second functional, once it is predicted to gain under 4 meV more in the first or 8 meV in the second, and that gain is counted. One that runs out of steps may have up to 50 meV left. The size correction (after Kumagai and Oba) uses a static permittivity of 31 to 135 by axis.", "Each charge's spin was chosen at a k-point that splits degenerate levels, and in PBEsol unless another came close there, so a higher one may be the true one. Only its likeliest places were calculated, so a lower one may have been missed. Only the nearest neighbours are listed, so longer bonds may be left out.", "The remaining notes are on the crystal's structure and ground state.", "The ground state's band edges weren't searched for again with spin–orbit coupling, so its gap with that may be too wide. The ground state's two gaps alone don't show whether spin–orbit coupling has inverted the bands.", "Without spin–orbit coupling, the gap in r²SCAN+rVV10 of a compound of Pb, Bi or Po can be far wider than the real one, as it is in PbTe and Bi₂Te₃.", "With spin–orbit coupling a gap in r²SCAN+rVV10 is usually too narrow, unless the bands are inverted, so it needn't be nearer the real one than the gap without."], "caution": "Some of these results are doubtful; see the notes after them.", "values": {"host_band_gap_eV": 0.83, "stable_charges": [0], "further_charges_may_be_stable": true, "transition_levels": [], "formation_energy_with_fermi_level_at_valence_band_top_eV": {"0": 0.8, "-1": 2.26, "-2": 2.62}, "formation_energy_with_fermi_level_in_mid_gap_eV": 0.8, "growth_for_these_energies": {"favours_the_defect": "most", "chemical_potentials_from_elements_at_0_K_eV": {"Se": -0.01}, "in_equilibrium_with": ["the phases into which the crystal would decompose, in its place", "solid Sb₂Se₃ from the Materials Project", "solid SbSe₂ (structure by analogy)"]}, "opposite_growth": {"chemical_potentials_from_elements_at_0_K_eV": {"Se": -0.48}, "in_equilibrium_with": ["the phases into which the crystal would decompose, in its place", "elemental Sb", "solid Sb₂Se₃ from the Materials Project"], "adds_to_formation_energy_eV": 0.47}}, "structure": {"cell": {"a": 11.912, "b": 4.034, "c": 12.282, "beta": 105.68}, "sites": [["Bi", "2e", 0.1757, 0.25, 0.4963], ["Sb", "2e", 0.3521, 0.25, 0.9323], ["Sb", "2e", 0.5865, 0.25, 0.6448], ["Sb", "2e", 0.9426, 0.25, 0.1678], ["Se", "2e", 0.1313, 0.25, 0.9836], ["Se", "2e", 0.2521, 0.25, 0.2946], ["Se", "2e", 0.5859, 0.25, 0.9066], ["Se", "2e", 0.6128, 0.25, 0.4397], ["Se", "2e", 0.7589, 0.25, 0.2428], ["Se", "2e", 0.975, 0.25, 0.6204]], "relaxed_in": "r²SCAN+rVV10", "starting_structure": "a calculated one from the Alexandria database"}, "ground_state": {"method": "r²SCAN+rVV10", "program": "our DFT code", "energy_above_hull_meV_per_atom": 23, "magnetic_order": "none"}, "notes_on_the_results": {"notes": ["Aligned by the mean electrostatic potential, HSE06's valence-band top lies 0.16 eV below r²SCAN+rVV10's, and its conduction-band bottom 0.12 eV above r²SCAN+rVV10's, whose gap is 0.55 eV with the supercell's settings. These values leave out spin–orbit coupling, which narrows the ground state's gap by 0.24 eV. Unless it is said below, a deep level stays put while those edges move, so its depth changes by that edge's shift.", "No negative state was found to be stable in the gap (though the crossing (0/−2) lies only 0.08 eV inside the conduction band).", "At a charge of 0, it has 1 Se at 2.42 Å and 1 Sb at 2.72 Å, and one Se atom has moved 1.3 Å away from it. At a charge of +2, it has 1 Se at 2.30 Å and 1 Sb at 2.71 Å, and one Se atom has moved 0.9 Å away from it.", "At a charge of −2 it or the atoms near it can rearrange, but the best such structure that was found misses being stable by 0.16 eV where it comes nearest: it has 2 Sb at 2.68 to 2.80 Å and 4 Se at 3.03 to 3.07 Å.", "These energies put the crystal 23 meV per atom above its competing phases of other formulas, which is within the functional's error, so it is taken as level with them, which narrows the chemical potentials' range or fixes them. From its element at 0 K, whatever else that would form, it costs 0.01 eV less.", "The following capture's numbers are only for information, and aren't settled, since the energy of one of its two charges isn't. At a charge of +2 the defect can capture an electron from the conduction-band bottom, which frees 0.65 eV. The atoms then move, by 2.3 amu^½ Å in mass-weighted distance, and give 0.17 eV to phonons, so the emission peaks at 0.48 eV. Of that relaxation, 0.07 eV is the correction for the cell's size, mostly for the ions' polarisation beyond it. The motion and its forces are only those within the cell. By the forces that set off that motion, the phonons' mean energy is 17 meV, and so the Huang–Rhys factor is 10. That makes the band 0.13 eV wide at half its height in the cold, and 0.22 eV at 300 K. The two states' parabolas cross 0.34 eV up, which is the classical barrier to capture without light. Any error in HSE06's gap passes into these energies. This capture is at the level (+2/+1), 0.18 eV above the valence-band top and 0.65 eV below the conduction-band bottom. That isn't among the levels above, since the state at a charge of +1 misses being stable by 0.11 eV where it comes nearest. In that state, with one unpaired electron and 62% of the atoms' spin on six Se and two Sb, it has 1 Se at 2.31 Å and 1 Sb at 2.72 Å, and one Se atom has moved 0.9 Å away from it.", "At a charge of −2 at least one starting structure didn't settle, or rearranged the whole cell, and is left out.", "At a charge of +2, but for the move of the valence-band top to HSE06's, holes are bound hardly more deeply than in the perfect crystal, if at all, and may lie on the host. So that charge isn't counted. Whether a charge more positive than 0 is stable isn't known, since that turns on an energy that this method can't give.", "These numbers aren't settled, and are only for information. With the Fermi level at the valence-band top, the formation energy came out at 0.66 eV at a charge of +2 and 0.84 eV at +1. Counted from the valence-band top, the runs put the level (+2/0) at 0.07 eV."], "on_the_method": {"known_error": "This sort of defect wasn't checked systematically, but donors' levels deeper than 0.1 eV were 0.4 eV from measured ones on average, and anion vacancies' 0.6 eV; formation energies were 0.5 eV off for Schottky and Frenkel pairs, nearly all in halides, and a like calculation of neutral oxygen vacancies was 0.8 eV off."}}, "run_times": {"this_property": ["Our DFT code, r²SCAN single point, 2 runs (20 atoms): 9 s (18 k-points) and 41 s (72 k-points) on 4 vCPUs.", "Our DFT code, r²SCAN single point with band energies, 2 runs (20 atoms, 48 k-points): 61 s (bands at 26 k-points) and 90 s (bands at 101 k-points) on 4 vCPUs (Intel Xeon 6975P-C).", "Our DFT code, r²SCAN single point with band energies (20 atoms, 48 k-points, bands at 53 k-points): 3 s on one H100 GPU.", "Our DFT code, HSE06 single point with band energies (20 atoms, 36 k-points, bands at 7 k-points): 2.4 h on 32 vCPUs (Intel Xeon).", "Our DFT code, r²SCAN single point with band energies (20 atoms, 36 k-points, bands at 4 k-points): 65 s on 4 vCPUs (Intel Xeon).", "Our DFT code, r²SCAN DFPT Γ-point phonons, permittivity and Born charges with their ground state (20 atoms, 48 k-points, 144-point k-mesh for the density and further k-points of its own for the field's response): 6.9 min on 16 vCPUs (AMD EPYC).", "Our DFT code, r²SCAN DFPT Γ-point phonons with their ground state (20 atoms, 180 k-points): 5.4 min on 16 vCPUs (AMD EPYC).", "pydefect, finite-size charge corrections, 17 runs: 1 to 2 s each on 4 vCPUs (AMD EPYC), summing to 29 s.", "Its runs, timed or not, include those on the perfect crystal, and any on an element, but not those behind its hull of competing phases."]}}